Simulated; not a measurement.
{"formula": "YSc2N3", "space_group": "P-3m1", "property": "self-trapping of a carrier as a small polaron", "of": {"carrier": "electron"}, "method": {"name": "r²SCAN supercell at one k-point, searched from several distortions in PBEsol, with the carrier's self-interaction avoided by taking its energy from an orbital of the distorted, neutral cell and its forces from a run with a twentieth of it", "program": "VASP 6.6.1, with our DFT code for the permittivities", "known_error": "In 34 cases in oxides and halides, of which only three were free holes, it agreed with measurement on whether a carrier traps itself."}, "notes": ["A starting distortion around a single atom was calculated for Sc and Y, and for no other element."], "caution": "The crystal's structure or ground state is in some doubt; see the notes after the results.", "values": {"trapping_energy_eV": 0.0}, "structure": {"cell": {"a": 3.278, "c": 8.029}, "sites": [["Y", "1a", 0, 0, 0], ["Sc", "2d", "1/3", "2/3", 0.3404], ["N", "1b", 0, 0, 0.5], ["N", "2d", "1/3", "2/3", 0.8198]], "relaxed_in": "r²SCAN", "starting_structure": "a calculated one from the Open Quantum Materials Database"}, "ground_state": {"method": "r²SCAN", "program": "our DFT code", "energy_above_hull_meV_per_atom": 54, "magnetic_order": "none"}, "notes_on_the_results": {"notes": ["The supercell has 54 atoms, and its images lie 9.8 Å apart. In that cell, at one mean-value k-point, away from Γ, VASP relaxed three starting distortions with PBEsol, in which none bound the electron, and then the likeliest of them with r²SCAN. In r²SCAN, at that k-point, the undistorted cell's lowest empty orbital is 54% on Sc, 27% on Y and 19% on N, counting only what lies within spheres about the atoms, which would miss much of it if it is s-like.", "No self-trapped electron was found. From the likeliest starting structure it spread too far to count as localised in both functionals, even when the forces that it exerts on the atoms were artificially increased. So the trapping energy is given as 0. A large polaron, wider than the cell, isn't ruled out.", "The remaining notes are on the crystal's structure and ground state.", "In r²SCAN, a gap as narrow as this crystal's is often half the real one, or less."]}, "run_times": {"this_property": ["Our DFT code, r²SCAN single point (6 atoms, 144 k-points): 7 s on 4 vCPUs (Intel Xeon Platinum 8488C).", "Our DFT code, r²SCAN DFPT Γ-point phonons, permittivity and Born charges with their ground state (6 atoms, 400 k-points, 1,176-point k-mesh for the density and further k-points of its own for the field's response): 26 s on 16 vCPUs (AMD EPYC)."]}}